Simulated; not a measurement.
{"formula": "Tm4Zr3O12", "space_group": "P-1", "property": "relaxed structure and formation energy", "method": {"name": "r²SCAN", "program": "our DFT code", "known_error": "On compounds of trivalent lanthanides with 4f in the core in our tests, it missed measured volumes by 1.5% and five formation enthalpies by 0.1 eV per atom on average. Its competing phases and elements may have used any of our builds. Put on one zero, their energies agreed within 0.13 meV per atom in nine of ten, but about one magnetic run in fifty ended in another state."}, "notes": ["A learned potential took the relaxation's first steps, and DFT finished it. No distortion of lower symmetry was looked for, except any that an order of spins or orbitals brings, so the crystal may be unstable against one.", "The hull is built from a list of measured and predicted phases of these elements, in the same method. Most of those were relaxed by a learned potential and then loosely by DFT, which in a few left the potential's cell as it was.", "A label such as Tm1 counts that element's sites, in the structure's order.", "The relaxed crystal is itself among the listed phases, one from the Materials Project.", "Tm is calculated as trivalent, with its 4f electrons held in the core, so their moment and levels are left out. Its PAW file is pslibrary's, regenerated with an added f projector that was set by agreement with VASP.", "Holding 4f in the core leaves false steps in formation energy from one lanthanide to the next. In our tests against measurement, and relative to La₂O₃, the sesquioxides in plain r²SCAN are bound too weakly by 0.4 eV for each Pr, 0.25 for Nd and 0.1 for Sm, and too strongly by up to 0.1 for Tb to Er and 0.2 for Tm. Gd's and Lu's, with 4f in the valence, are 0.15 and 0.2 too weak on that scale. The steps are smaller in alloys. The energy above the hull mostly cancels these steps. A frozen 4f shell overstates the lanthanides' contraction. In our r²SCAN tests against measured cells, insulators' volumes were typically 2% too large with Pr or Nd and 1 to 2% too small with Dy to Tm, against 0.5% too large with Y, La or Lu. Tm's empty 4f level may really lie below the conduction band, and narrow the gap.", "The gap in r²SCAN is usually too narrow, unless a real 4f level lies inside it."], "structure": {"cell": {"a": 6.259, "b": 6.296, "c": 6.446, "alpha": 99.84, "beta": 98.85, "gamma": 99.47}, "sites": [["Tm", "2i", 0.3057, 0.1352, 0.6107], ["Tm", "2i", 0.3889, 0.6989, 0.865], ["Zr", "1a", 0, 0, 0], ["Zr", "2i", 0.1506, 0.6045, 0.3267], ["O", "2i", 0.032, 0.677, 0.8908], ["O", "2i", 0.0796, 0.9192, 0.3106], ["O", "2i", 0.1741, 0.4292, 0.5747], ["O", "2i", 0.3162, 0.0689, 0.9399], ["O", "2i", 0.4162, 0.5819, 0.1783], ["O", "2i", 0.4155, 0.8137, 0.5679]], "relaxed_in": "r²SCAN", "before_relaxation": {"source": "a calculated one from the Materials Project", "space_group": "P-1", "cell": {"a": 6.264, "b": 6.296, "c": 6.443, "alpha": 99.81, "beta": 98.87, "gamma": 99.45}, "sites": [["Tm", "2i", 0.3062, 0.1354, 0.6103], ["Tm", "2i", 0.3892, 0.6989, 0.8651], ["Zr", "1a", 0, 0, 0], ["Zr", "2i", 0.1504, 0.6046, 0.3264], ["O", "2i", 0.0326, 0.6771, 0.891], ["O", "2i", 0.0803, 0.9195, 0.3107], ["O", "2i", 0.1739, 0.4289, 0.5746], ["O", "2i", 0.3163, 0.0695, 0.9399], ["O", "2i", 0.416, 0.5816, 0.1782], ["O", "2i", 0.4158, 0.8137, 0.568]]}}, "values": {"formation_energy_eV_per_atom": -3.915, "energy_above_hull_meV_per_atom": 0, "band_gap_eV": 4.73, "gap_is_direct": false, "least_direct_gap_eV": 4.91, "density_g_per_cm3": 7.82, "volume_Å3_per_atom": 12.76, "magnetic_order_without_4f_moments": "none", "dimensions_of_bonding": 3, "is_polar": false, "nearest_neighbours_Å": {"Zr–O": 2.05, "Tm–O": 2.18}, "neighbours": {"Tm1 and Tm2": "7 O at 2.18 to 2.52 Å", "Zr1 and Zr2": "6 O at 2.05 to 2.21 Å [more O from 2.93 Å]", "O1": "2 Zr at 2.09 and 2.10 Å and 1 Tm at 2.25 Å", "O2 and O3": "2 Zr at 2.09 to 2.21 Å and 2 Tm at 2.18 to 2.52 Å", "O4, O5 and O6": "1 Zr at 2.05 to 2.17 Å and 3 Tm at 2.18 to 2.43 Å"}, "shortest_distances_of_other_pairs_Å": {"Tm–Zr": 3.43, "Zr–Zr": 3.43, "Tm–Tm": 3.5}, "lowest_mixture_of_other_formulas": [{"formula": "Tm2O3", "space_group": "Ia-3", "share_of_atoms": 0.526, "formation_energy_eV_per_atom": -4.015, "structure_is_from": "the Materials Project"}, {"formula": "ZrO2", "space_group": "P2_1/c", "share_of_atoms": 0.474, "formation_energy_eV_per_atom": -3.742, "structure_is_from": "the Materials Project"}], "energy_above_that_mixture_meV_per_atom": -29}, "notes_on_the_results": {"notes": ["Through its 7 O, Tm1 shares edges with 5 Tm and 4 Zr, and corners with 1 Tm and 2 Zr. Through its 7 O, Tm2 shares edges with 5 Tm and 3 Zr, and corners with 1 Tm and 3 Zr. Through its 6 O, Zr1 shares edges with 4 Tm, and corners with 4 Tm and 4 Zr (Zr–O–Zr 119 to 138°). Through its 6 O, Zr2 shares edges with 5 Tm and 1 Zr, and corners with 3 Tm and 2 Zr (Zr–O–Zr 119 to 138°).", "The formation energy is relative to hcp Tm (taken without spin, though weak 5d moments would lower that metal by about 25 meV per atom in r²SCAN with 4f frozen), ω-Zr (lower in r²SCAN than its usual form) and O₂ molecules.", "Learned potentials relaxed some other structures of this formula and put them higher, and DFT didn't calculate them, so one may still be lower. Of those with another symmetry than this one, the nearest is in space group P1, and is estimated to lie about 5 meV per atom higher.", "No moments survive from a start with parallel spins.", "The band gap is indirect, from a point near k = (0.05, 0.33, −0.28) to the zone-boundary point k = (0.5, 0, 0). The least direct gap lies at a point near k = (0.22, −0.05, 0.04). Here k is in the reciprocal axes of the conventional cell."]}, "run_times": {"relaxation_and_ground_state": ["The learned potential PET-OMat, first guess at the structure, which DFT may not use (19 atoms): 13 s on 4 vCPUs (AMD EPYC).", "Our DFT code, r²SCAN single point, 2 runs (19 atoms): 15 s (48 k-points, spin-polarised) and 29 s (168 k-points) on 4 vCPUs.", "Our DFT code, r²SCAN relaxation (19 atoms, 48 k-points, 5 steps): 24 s on 4 vCPUs (Intel Xeon Platinum 8488C).", "Our DFT code, r²SCAN single point with band energies (19 atoms, 48 k-points, bands at 155 k-points): 19 s on 16 vCPUs (Intel Xeon).", "Our DFT code, r²SCAN single point with band energies, 2 runs (19 atoms, 48 k-points): 15 s (bands at 45 k-points) and 34 s (bands at 52 k-points) on 4 vCPUs.", "Together these used 14 vCPU-minutes."]}}